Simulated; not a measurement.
{"formula": "YGe", "space_group": "Pnma", "property": "surface energy and work function", "of": {"face": "(2 1 0)", "termination": "Ge, with Y at 0.16 Å beneath it as cut"}, "method": {"name": "r²SCAN on a slab", "program": "dft", "known_error": "In our r²SCAN tests, work functions were 0.2 eV too low on average and up to 0.7 (37 faces of 16 crystals), and five elements' mean surface energies within 21% of measurement; compounds' are untested."}, "notes": ["The surface stress is rough: in our test on one face of a metal, it went from 0.8 to 1.9 N/m with the mesh and the thickness.", "The cut breaks 18.5 Y–Ge (2.97 to 3.25 Å), 7.7 Y–Y (3.67 to 3.75 Å) and 3.1 Ge–Ge (2.65 Å) bonds per nm², for the two new faces together.", "The slab is bare and stoichiometric. A learned potential (PET-OMat) chose its cut and starting positions, from which r²SCAN relaxed it. A reconstruction may have been missed, and no other thickness was tried."], "structure": {"cell": {"a": 7.973, "b": 3.941, "c": 5.78}, "sites": [["Y", "4c", 0.1804, 0.25, 0.1188], ["Ge", "4c", 0.0416, 0.25, 0.6426]], "relaxed_in": "r²SCAN", "starting_structure": "a calculated one from the Alexandria database", "slab": {"atoms": 32, "thickness_A": 11.2, "surface_cell": {"a": 5.78, "b": 11.21, "gamma": 90.0}}}, "values": {"surface_energy_J_per_m2": 1.02, "work_function_eV": 3.76, "tensile_surface_stress_averaged_over_directions_N_per_m": 1.4, "outer_atoms_move_out_from_slab_middle_A": {"Ge": 0.05}}, "ground_state": {"method": "r²SCAN", "program": "dft", "energy_above_hull_meV_per_atom": 0, "magnetic_order": "none"}, "run_times": {"this_property": ["The learned potential PET-OMat, first guess at the structure, which DFT may not use (8 atoms): 9 s on 4 vCPUs (AMD EPYC).", "The learned potential PET-OMat, screening and relaxations of candidate slabs, 3 runs (at most 112 atoms): from 24 s (1 face) to 85 s (14 faces) on 16 vCPUs, summing to 2.3 min.", "r²SCAN relaxation in a fixed cell, 3 runs (cell with vacuum): from 28 s (24 atoms, 50 k-points, 4 steps) to 57 s (32 atoms, 28 k-points, 5 steps) on 16 vCPUs (AMD EPYC), summing to 1.9 min.", "r²SCAN single point, 6 runs: from 11 s (8 atoms, 1,176 k-points) to 43 s (32 atoms, 50 k-points, cell with vacuum) on 16 vCPUs (AMD EPYC), summing to 2.4 min.", "Together these used 1.8 vCPU-hours.", "These runs were for 3 cuts of its faces together."]}}